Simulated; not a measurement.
{"series": "Ions by the loss of Cl from ZrFClₙ, in the gas", "what_changes": "the number of Cl ligands, n", "about": "These values are gathered from the members' own records, and the series may have further members that aren't given here. A pair of members is compared in the methods that have both. The methods disagree on it if two put it in opposite orders, each by more than any stated margin, and it's otherwise too close to tell if one is within that margin. Signs are counted likewise. A percentage is null where the mean size is within the margin. Agreement between methods doesn't show that they're right.", "quantities": [{"quantity": "the threshold at 0 K of dissociative attachment, with the electron on what is lost, in eV", "methods_and_checks": ["A threshold is the least energy that an electron has to bring for the parts at rest, with no barrier or resonance calculated, and a negative one means that the step gives out energy. Single points in PySCF, in a triple-zeta basis with diffuse functions (quadruple zeta for CCSD(T)), on ωB97X-D3(BJ) structures, with a shared spin–orbit shift and, unless the value is vertical, zero-point energy. A member may never have been made. Each ion has the lowest form that any start reached. Other isomers weren't searched for, and may lie lower. Thresholds of attachment aren't checked against measurements."], "members": [{"member": "e⁻ + ZrFCl → ZrF + Cl⁻", "note": "The methods disagree on the spin of ZrF: the quartet is lower in PBE0-D3(BJ) and r²SCAN-D4, by up to 0.18 eV. The relaxed ZrF is taken as the doublet in every method. In the reference determinant of B2GP-PLYP-D3(BJ), ZrF is a mixture of spins (⟨S²⟩ is 0.92, against 0.75 for a pure doublet), which makes B2GP-PLYP-D3(BJ) less sure.", "ωB97M-V": 1.53, "PBE0-D3(BJ)": 1.87, "r²SCAN-D4": 1.78, "B2GP-PLYP-D3(BJ)": 1.7, "CCSD(T)": 1.48}, {"member": "e⁻ + ZrFCl2 → ZrFCl + Cl⁻", "ωB97M-V": 1.77, "PBE0-D3(BJ)": 1.77, "r²SCAN-D4": 1.78, "B2GP-PLYP-D3(BJ)": 1.86, "CCSD(T)": 1.84}, {"member": "e⁻ + ZrFCl3 → ZrFCl2 + Cl⁻", "ωB97M-V": 1.33, "PBE0-D3(BJ)": 1.39, "r²SCAN-D4": 1.42, "B2GP-PLYP-D3(BJ)": 1.46, "CCSD(T)": 1.41}], "agreement": {"margin": 0.05, "all methods": {"on_each_member's_sign": {"agree": 3, "disagree": 0}, "on_each_pair's_order": {"agree": 2, "disagree": 1}}, "PBE0-D3(BJ) against ωB97M-V": {"on_each_member's_sign": {"agree": 3, "disagree": 0}, "on_each_pair's_order": {"agree": 2, "disagree": 1}, "mean_difference": 0.133, "mean_absolute_difference_as_percent_of_the_mean_size": 8.6, "mean_absolute_difference_in_changes_between_members_as_percent_of_their_mean_size": 77.3}, "r²SCAN-D4 against ωB97M-V": {"on_each_member's_sign": {"agree": 3, "disagree": 0}, "on_each_pair's_order": {"agree": 2, "disagree": 0, "too_close_to_tell": 1}, "mean_difference": 0.117, "mean_absolute_difference_as_percent_of_the_mean_size": 7.6, "mean_absolute_difference_in_changes_between_members_as_percent_of_their_mean_size": 54.5}, "B2GP-PLYP-D3(BJ) against ωB97M-V": {"on_each_member's_sign": {"agree": 3, "disagree": 0}, "on_each_pair's_order": {"agree": 3, "disagree": 0}, "mean_difference": 0.13, "mean_absolute_difference_as_percent_of_the_mean_size": 8.4, "mean_absolute_difference_in_changes_between_members_as_percent_of_their_mean_size": 18.2}, "CCSD(T) against ωB97M-V": {"on_each_member's_sign": {"agree": 3, "disagree": 0}, "on_each_pair's_order": {"agree": 3, "disagree": 0}, "mean_difference": 0.0333, "mean_absolute_difference_as_percent_of_the_mean_size": 4.3, "mean_absolute_difference_in_changes_between_members_as_percent_of_their_mean_size": 29.5}}}, {"quantity": "the threshold at 0 K of dissociative ionisation, in eV", "methods_and_checks": ["A threshold is the least energy that an electron has to bring for the parts at rest, with no barrier or resonance calculated, and a negative one means that the step gives out energy. Single points in PySCF, in a triple-zeta basis with diffuse functions (quadruple zeta for CCSD(T)), on ωB97X-D3(BJ) structures, with a shared spin–orbit shift and, unless the value is vertical, zero-point energy. A member may never have been made. Each ion has the lowest form that any start reached. Other isomers weren't searched for, and may lie lower. The check that follows covers only the members that are marked as within it. On 16 measured thresholds of dissociative ionisation (of halomethanes, three hydrides and three carbonyls), ωB97M-V is off by a mean of 0.25 eV (2.1%), which passes the limit of 3% that was set beforehand, as do its trends."], "members": [{"member": "e⁻ + ZrFCl → ZrF⁺ + Cl + 2 e⁻", "ωB97M-V": 11.88, "PBE0-D3(BJ)": 11.94, "r²SCAN-D4": 12.0, "B2GP-PLYP-D3(BJ)": 11.91, "CCSD(T)": 11.9}, {"member": "e⁻ + ZrFCl2 → ZrFCl⁺ + Cl + 2 e⁻", "ωB97M-V": 12.5, "PBE0-D3(BJ)": 12.51, "r²SCAN-D4": 12.56, "B2GP-PLYP-D3(BJ)": 12.58, "CCSD(T)": 12.59}, {"member": "e⁻ + ZrFCl3 → ZrFCl2⁺ + Cl + 2 e⁻", "ωB97M-V": 12.83, "PBE0-D3(BJ)": 12.78, "r²SCAN-D4": 12.81, "B2GP-PLYP-D3(BJ)": 12.86, "CCSD(T)": 12.87}], "agreement": {"margin": 0.05, "all methods": {"on_each_member's_sign": {"agree": 3, "disagree": 0}, "on_each_pair's_order": {"agree": 3, "disagree": 0}}, "PBE0-D3(BJ) against ωB97M-V": {"on_each_member's_sign": {"agree": 3, "disagree": 0}, "on_each_pair's_order": {"agree": 3, "disagree": 0}, "mean_difference": 0.00667, "mean_absolute_difference_as_percent_of_the_mean_size": 0.3, "mean_absolute_difference_in_changes_between_members_as_percent_of_their_mean_size": 11.6}, "r²SCAN-D4 against ωB97M-V": {"on_each_member's_sign": {"agree": 3, "disagree": 0}, "on_each_pair's_order": {"agree": 3, "disagree": 0}, "mean_difference": 0.0533, "mean_absolute_difference_as_percent_of_the_mean_size": 0.5, "mean_absolute_difference_in_changes_between_members_as_percent_of_their_mean_size": 14.7}, "B2GP-PLYP-D3(BJ) against ωB97M-V": {"on_each_member's_sign": {"agree": 3, "disagree": 0}, "on_each_pair's_order": {"agree": 3, "disagree": 0}, "mean_difference": 0.0467, "mean_absolute_difference_as_percent_of_the_mean_size": 0.4, "mean_absolute_difference_in_changes_between_members_as_percent_of_their_mean_size": 5.3}, "CCSD(T) against ωB97M-V": {"on_each_member's_sign": {"agree": 3, "disagree": 0}, "on_each_pair's_order": {"agree": 3, "disagree": 0}, "mean_difference": 0.05, "mean_absolute_difference_as_percent_of_the_mean_size": 0.4, "mean_absolute_difference_in_changes_between_members_as_percent_of_their_mean_size": 7.4}}}, {"quantity": "the threshold at 0 K of dissociative attachment, with the electron on what remains, in eV", "methods_and_checks": ["A threshold is the least energy that an electron has to bring for the parts at rest, with no barrier or resonance calculated, and a negative one means that the step gives out energy. Single points in PySCF, in a triple-zeta basis with diffuse functions (quadruple zeta for CCSD(T)), on ωB97X-D3(BJ) structures, with a shared spin–orbit shift and, unless the value is vertical, zero-point energy. A member may never have been made. Each ion has the lowest form that any start reached. Other isomers weren't searched for, and may lie lower. Thresholds of attachment aren't checked against measurements."], "members": [{"member": "e⁻ + ZrFCl → ZrF⁻ + Cl", "note": "In the reference determinant of B2GP-PLYP-D3(BJ), ZrF⁻ is a mixture of spins (⟨S²⟩ is 2.21, against 2.00 for a pure triplet), which makes B2GP-PLYP-D3(BJ) less sure.", "ωB97M-V": 4.33, "PBE0-D3(BJ)": 4.39, "r²SCAN-D4": 4.5, "B2GP-PLYP-D3(BJ)": 4.5, "CCSD(T)": 4.22}, {"member": "e⁻ + ZrFCl2 → ZrFCl⁻ + Cl", "note": "The methods disagree on the spin of ZrFCl⁻: the quartet is lower in r²SCAN-D4, by up to 0.04 eV. The relaxed ZrFCl⁻ is taken as the doublet in every method.", "ωB97M-V": 4.01, "PBE0-D3(BJ)": 4.19, "r²SCAN-D4": 4.39, "B2GP-PLYP-D3(BJ)": 4.07, "CCSD(T)": 3.94}, {"member": "e⁻ + ZrFCl3 → ZrFCl2⁻ + Cl", "note": "The methods disagree on the spin of ZrFCl2⁻: the triplet is lower in r²SCAN-D4, by up to 0.02 eV. The relaxed ZrFCl2⁻ is taken as the singlet in every method.", "ωB97M-V": 3.61, "PBE0-D3(BJ)": 3.78, "r²SCAN-D4": 3.94, "B2GP-PLYP-D3(BJ)": 3.72, "CCSD(T)": 3.57}], "agreement": {"margin": 0.05, "all methods": {"on_each_member's_sign": {"agree": 3, "disagree": 0}, "on_each_pair's_order": {"agree": 3, "disagree": 0}}, "PBE0-D3(BJ) against ωB97M-V": {"on_each_member's_sign": {"agree": 3, "disagree": 0}, "on_each_pair's_order": {"agree": 3, "disagree": 0}, "mean_difference": 0.137, "mean_absolute_difference_as_percent_of_the_mean_size": 3.4, "mean_absolute_difference_in_changes_between_members_as_percent_of_their_mean_size": 16.7}, "r²SCAN-D4 against ωB97M-V": {"on_each_member's_sign": {"agree": 3, "disagree": 0}, "on_each_pair's_order": {"agree": 3, "disagree": 0}, "mean_difference": 0.293, "mean_absolute_difference_as_percent_of_the_mean_size": 7.4, "mean_absolute_difference_in_changes_between_members_as_percent_of_their_mean_size": 29.2}, "B2GP-PLYP-D3(BJ) against ωB97M-V": {"on_each_member's_sign": {"agree": 3, "disagree": 0}, "on_each_pair's_order": {"agree": 3, "disagree": 0}, "mean_difference": 0.113, "mean_absolute_difference_as_percent_of_the_mean_size": 2.8, "mean_absolute_difference_in_changes_between_members_as_percent_of_their_mean_size": 15.3}, "CCSD(T) against ωB97M-V": {"on_each_member's_sign": {"agree": 3, "disagree": 0}, "on_each_pair's_order": {"agree": 3, "disagree": 0}, "mean_difference": -0.0733, "mean_absolute_difference_as_percent_of_the_mean_size": 1.8, "mean_absolute_difference_in_changes_between_members_as_percent_of_their_mean_size": 9.7}}}]}